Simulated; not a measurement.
{"formula": "LiV4OF11", "space_group": "P1", "property": "relaxed structure and formation energy", "method": {"name": "r²SCAN+U (U = 1 eV on V)", "program": "dft", "known_error": "On oxides and halides with a U in our tests, it missed measured formation enthalpies by 0.03 eV per atom and volumes by 1% on average. Its competing phases and elements may have used any of our builds. Put on one zero, their energies agreed within 0.13 meV per atom in nine of ten, but about one magnetic run in fifty ended in another state."}, "notes": ["A learned potential took the relaxation's first steps, and DFT finished it. No distortion of lower symmetry was looked for, except any that an order of spins or orbitals brings, so the crystal may be unstable against one.", "The hull is built from a list of measured and predicted phases of these elements, in the same method. Most of those were relaxed by a learned potential and then loosely by DFT, which in a few left the potential's cell as it was.", "The energies of the metals with a U, and of O₂, F₂ and Cl₂, each have a shift that is fitted to measured formation enthalpies.", "In our tests on fluorides of Cr and Co, the method favoured the metal's higher valence by about 0.2 eV per metal atom, which bears on the energy above the hull.", "A label such as V1 counts that element's sites, in the structure's order.", "The formation energy is relative to bcc Li, V's fitted energy, O₂'s fitted energy and F₂'s fitted energy.", "In our tests on five chlorides and bromides, the gap in r²SCAN with a U was up to 1.5 eV too narrow. We have tested no fluoride, whose gap may be several eV too narrow.", "r²SCAN+U can choose the wrong magnetic order, or give one to a crystal that really has none."], "caution": "Some of these results are doubtful; see the notes after them.", "values": {"formation_energy_eV_per_atom": -3.108, "energy_above_hull_meV_per_atom": 36, "band_gap_eV": 0.48, "density_g_per_cm3": 3.58, "volume_Å3_per_atom": 11.88, "magnetic_order": "ferromagnetic", "kind_of_order_is_decided_in_this_method": false, "net_moment_μB_per_formula_unit": 8.0, "dimensions_of_bonding": 3, "is_polar": true, "nearest_neighbours_Å": {"V–O": 1.8, "V–F": 1.88, "Li–F": 1.98}, "neighbours": {"Li": "5 F (4 at 1.98 to 2.04 and 1 at 2.32 Å) and 1 O at 1.99 Å [LiF₅O octahedron, uneven bonds, angles 74 to 112°]", "V1 and V4": "6 F at 1.88 to 2.05 Å [VF₆ octahedron, angles 85 to 93°]", "V2 and V3": "1 O at 1.80 to 1.81 Å and 5 F at 1.92 to 2.05 Å [VOF₅ octahedron, uneven bonds, angles 79 to 97°]", "O": "2 V at 1.80 and 1.81 Å and 1 Li at 1.99 Å", "F1, F4, F5, F7, F8 and F10": "2 V at 1.88 to 2.00 Å (138 to 147° apart)", "F2, F3, F6 and F9": "2 V at 1.98 to 2.05 Å and 1 Li at 1.98 to 2.04 Å", "F11": "2 V at 1.93 and 2.03 Å (144° apart) and 1 Li at 2.32 Å"}, "shortest_distances_of_other_pairs_Å": {"Li–V": 2.84, "V–V": 3.45}, "lowest_mixture_of_other_formulas": [{"formula": "VF3", "space_group": "R-3c", "share_of_atoms": 0.471, "formation_energy_eV_per_atom": -3.192}, {"formula": "LiV3O2F6", "space_group": "P2_1/c", "share_of_atoms": 0.353, "formation_energy_eV_per_atom": -3.049, "structure_is_from": "the Materials Project"}, {"formula": "LiVF4", "space_group": "P2_1/c", "share_of_atoms": 0.176, "formation_energy_eV_per_atom": -3.208, "structure_is_from": "the Materials Project"}], "energy_above_that_mixture_meV_per_atom": 36}, "structure": {"cell": {"a": 5.054, "b": 5.394, "c": 7.434, "alpha": 94.99, "beta": 90.79, "gamma": 90.53}, "sites": [["Li", "1a", 0.0027, 0.0013, -0.004], ["V", "1a", 0.0028, 0.4181, 0.3134], ["V", "1a", 0.001, 0.4383, 0.8095], ["V", "1a", 0.4777, 0.8985, 0.8052], ["V", "1a", 0.5048, 0.9133, 0.3084], ["O", "1a", 0.1888, 0.7219, 0.8609], ["F", "1a", 0.1207, 0.401, 0.5532], ["F", "1a", 0.1858, 0.0911, 0.2331], ["F", "1a", 0.2796, 0.2101, 0.8813], ["F", "1a", 0.3126, 0.5997, 0.2493], ["F", "1a", 0.3841, 0.9215, 0.5509], ["F", "1a", 0.6377, 0.91, 0.0591], ["F", "1a", 0.6796, 0.5912, 0.7371], ["F", "1a", 0.6883, 0.2321, 0.3625], ["F", "1a", 0.8054, 0.1033, 0.7734], ["F", "1a", 0.8165, 0.7372, 0.3719], ["F", "1a", 0.8807, 0.4112, 0.0665]], "relaxed_in": "r²SCAN+U (U = 1 eV on V)", "before_relaxation": {"source": "a calculated one from the Alexandria database", "space_group": "P1", "cell": {"a": 5.181, "b": 5.496, "c": 7.622, "alpha": 94.88, "beta": 90.06, "gamma": 90.61}, "sites": [["Li", "1a", 0, 0, 0], ["V", "1a", 0.0023, 0.4166, 0.3126], ["V", "1a", 0.0087, 0.4407, 0.809], ["V", "1a", 0.4836, 0.9017, 0.8055], ["V", "1a", 0.503, 0.9119, 0.3088], ["O", "1a", 0.1881, 0.7291, 0.867], ["F", "1a", 0.1167, 0.4032, 0.553], ["F", "1a", 0.1858, 0.0967, 0.2352], ["F", "1a", 0.2912, 0.2101, 0.874], ["F", "1a", 0.3124, 0.603, 0.2511], ["F", "1a", 0.3829, 0.917, 0.5487], ["F", "1a", 0.6345, 0.9093, 0.0627], ["F", "1a", 0.6888, 0.6095, 0.7419], ["F", "1a", 0.6896, 0.2247, 0.3625], ["F", "1a", 0.8047, 0.1124, 0.7765], ["F", "1a", 0.8171, 0.7283, 0.3656], ["F", "1a", 0.8901, 0.4026, 0.0649]]}}, "notes_on_the_results": {"notes": ["Through its 1 O and 5 F, Li shares a face with 1 V, edges with 3 V, and corners with 3 V. Through its 0 to 1 O and 5 to 6 F, each V shares a face with 0 to 1 Li, edges with 0 to 2 Li, and corners with 0 to 2 Li and 6 V (V–F/O–V 136 to 149°).", "Another structure of this formula, one from the Materials Project in space group P1 too but with its atoms arranged differently, lies 8 meV per atom above the crystal.", "The magnetic order is undecided, since the lowest states are too close to rank with confidence.", "The gap depends on the order: in r²SCAN+U and on the same k-points, another state, with opposed spins and no net moment, has a gap that is 0.07 eV wider.", "Occupations of the d shells' natural orbitals, out of 1 for each spin, with U = 1 eV on V: V1, majority 0.99, 0.98, 0.23, 0.17, 0.15 and minority 0.18, 0.15, 0.09, 0.07, 0.06; V2, majority 0.99, 0.90, 0.30, 0.22, 0.16 and minority 0.20, 0.14, 0.11, 0.08, 0.06; V3, majority 0.98, 0.93, 0.32, 0.21, 0.16 and minority 0.20, 0.14, 0.10, 0.08, 0.05; V4, majority 0.99, 0.98, 0.20, 0.19, 0.14 and minority 0.17, 0.16, 0.08, 0.06 × 2.", "The electrons with a U may settle in several states, and this is the lowest that a search found in this cell.", "Whether the band gap is direct is left open, since the calculated cell is nearly 2 copies of a smaller one, whose bands it folds together."]}, "run_times": {"relaxation_and_ground_state": ["The learned potential PET-OMat, first guess at the structure, which DFT may not use (17 atoms): 14 s on 4 vCPUs (Intel Xeon).", "r²SCAN+U single point, 48 runs (spin-polarised): from 12 s (17 atoms, 90 k-points, light settings) to 2.9 min (34 atoms, 96 k-points) on 16 vCPUs, summing to 32 min.", "r²SCAN+U single point, 3 runs (17 atoms, light settings): from 18 s (90 k-points) to 23 s (24 k-points, spin-polarised) on 4 vCPUs, summing to 59 s.", "r²SCAN+U search for the lowest filling of the orbitals, 2 runs (17 atoms, spin-polarised, light settings): 51 s (18 k-points) and 2.8 min (12 k-points) on 4 vCPUs.", "r²SCAN+U relaxation, 4 runs (spin-polarised): from 28 s (17 atoms, 90 k-points, 7 steps) to 5.4 min (34 atoms, 96 k-points, 7 steps) on 16 vCPUs, summing to 8.3 min.", "r²SCAN+U single point with band energies, 2 runs (17 atoms, 192 k-points, spin-polarised): 46 s (bands at 45 k-points) and 70 s (bands at 305 k-points) on 16 vCPUs (Intel Xeon).", "Together these used 12 vCPU-hours."]}}